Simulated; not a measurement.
{"formula": "NbSe2", "space_group": "P-6m2", "property": "a calculation that gave no result", "of": {"calculation": "the phonons' Boltzmann equation", "settings": {"functional": "r2SCAN", "temperature": 300, "grain": 100}}, "method": {"name": "the phonons' Boltzmann equation, for the crystal as relaxed in r²SCAN+rVV10", "program": "dft"}, "notes": ["Those differ slightly, which adds to the error of any difference between the runs, and can by itself fail a check.", "The remaining notes are on the crystal's structure and ground state.", "r²SCAN+rVV10 can give a metal moments that are too large, or that the real one lacks, and can choose the wrong order."], "caution": "The crystal's structure or ground state is in some doubt; see the notes after the results.", "structure": {"cell": {"a": 3.481, "c": 25.451}, "sites": [["Nb", "1a", 0, 0, 0], ["Nb", "1d", "1/3", "2/3", 0.5], ["Nb", "2g", 0, 0, 0.2474], ["Se", "2g", 0, 0, 0.4346], ["Se", "2h", "1/3", "2/3", 0.1827], ["Se", "2i", "2/3", "1/3", 0.0653], ["Se", "2i", "2/3", "1/3", 0.3123]], "relaxed_in": "r²SCAN+rVV10", "starting_structure": "a calculated one from the Materials Project"}, "ground_state": {"method": "r²SCAN+rVV10", "program": "dft", "energy_above_hull_meV_per_atom": 24, "magnetic_order": "ferromagnetic", "kind_of_order_is_decided_in_this_method": false}, "notes_on_the_results": {"notes": ["The conductivity isn't settled, since in 16 of the 45 pairs of displaced supercells the electrons settled with other magnetic moments than the crystal's at rest. The supercells have other k-points and another smearing than the ground state, which can change a metal's moments too.", "The remaining notes are on the crystal's structure and ground state.", "The crystal lies 24 meV per atom above another structure of this formula, a measured one (COD 1539310) in space group P6_3/mmc.", "The magnetic order is undecided, since the lowest states are too close to rank with confidence."]}, "run_times": {"this_calculation": ["Drawing of randomly displaced supercells: 1 s on 4 vCPUs (Intel Xeon).", "r²SCAN+rVV10 single point, 93 runs (spin-polarised): from 40 s (36 atoms, 16 k-points) to 12 min (60 atoms, 60 k-points) on 16 vCPUs, summing to 7.2 h.", "r²SCAN+rVV10 single point (60 atoms, 60 k-points, spin-polarised): 69 min on 32 vCPUs (AMD EPYC).", "Together these used 152 vCPU-hours."]}}